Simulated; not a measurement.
{"formula": "RuP", "space_group": "Pnma", "property": "surface energy and work function", "of": {"face": "(0 1 1)", "termination": "P, with Ru at 0.77 Å beneath it as cut"}, "method": {"name": "r²SCAN on a slab", "program": "dft", "known_error": "In our r²SCAN tests, work functions were 0.2 eV too low on average and up to 0.7 (37 faces of 16 crystals), and five elements' mean surface energies within 21% of measurement; compounds' are untested."}, "notes": ["The surface stress is rough: in our test on one face of a metal, it went from 0.8 to 1.9 N/m with the mesh and the thickness.", "The slab is bare and stoichiometric. A learned potential (PET-OMat) chose its cut and starting positions, from which r²SCAN relaxed it. A reconstruction may have been missed, and no other thickness was tried."], "caution": "Some of these results are doubtful; see the notes after them.", "structure": {"cell": {"a": 5.527, "b": 3.187, "c": 6.121}, "sites": [["Ru", "4c", 0.0109, 0.25, 0.2068], ["P", "4c", 0.3101, 0.25, 0.9338]], "relaxed_in": "r²SCAN", "starting_structure": "a calculated one from the Materials Project", "slab": {"atoms": 32, "thickness_A": 11.3, "surface_cell": {"a": 5.53, "b": 6.9, "gamma": 90.0}}}, "values": {"surface_energy_J_per_m2": 1.26, "work_function_eV": 5.25, "tensile_surface_stress_averaged_over_directions_N_per_m": 0.0, "outer_atoms_move_out_from_slab_middle_A": {"P": -0.16}}, "ground_state": {"method": "r²SCAN", "program": "dft", "energy_above_hull_meV_per_atom": 0, "magnetic_order": "antiferromagnetic"}, "notes_on_the_results": {"notes": ["The slab loses the crystal's weak moments, of up to 0.26 μB, so its energy is counted from the crystal without them. A run can lose moments even where they would lower its energy, so a slab with moments may be lower.", "The cut breaks 21.0 Ru–P (2.33 to 2.54 Å) and 15.7 Ru–Ru (2.99 to 3.19 Å) bonds per nm², besides 5.2 P–P (2.76 Å) contacts, for the two new faces together.", "The remaining notes are on the crystal's structure and ground state.", "DFT often gives a metal weak moments that the real one lacks, so this one's may not be real."]}, "run_times": {"this_property": ["The learned potential PET-OMat, first guess at the structure, which DFT may not use (8 atoms): 10 s on 4 vCPUs (AMD EPYC).", "The learned potential PET-OMat, screening and relaxations of candidate slabs, 3 runs (at most 96 atoms): from 29 s (1 face) to 2.5 min (13 faces) on 16 vCPUs (Intel Xeon), summing to 3.5 min.", "r²SCAN relaxation in a fixed cell, 4 runs (spin-polarised, cell with vacuum): from 57 s (16 atoms, 84 k-points, 6 steps) to 2.8 min (32 atoms, 42 k-points, 7 steps) on 16 vCPUs (AMD EPYC), summing to 8.4 min.", "r²SCAN single point, 7 runs: from 12 s (8 atoms, 1,840 k-points) to 90 s (24 atoms, 119 k-points, spin-polarised, cell with vacuum) on 16 vCPUs (AMD EPYC), summing to 5.8 min.", "Together these used 4.8 vCPU-hours.", "These runs were for 3 cuts of its faces together."]}}